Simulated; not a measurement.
{"formula": "EuAl2Si2", "space_group": "P-3m1", "property": "magnetic ground state among collinear orders", "method": {"name": "r²SCAN", "program": "dft", "known_error": "On compounds whose moments are Eu's in our tests, it told rightly whether a magnet has a net moment or is an antiferromagnet in 40 of 65, gave a net moment to 25 of the 51 antiferromagnets, and gave moments to all 6 that have no magnetic order. Its competing phases and elements may have used one too. Put on one zero, their energies agreed within 0.13 meV per atom in nine of ten, but about one magnetic run in fifty ended in another state."}, "notes": ["The moments are spins alone, and a site's is that within a sphere whose radius is about 0.4 of its atom's shortest bond.", "The polarisation is averaged over about 0.1 eV.", "Eu's filled 4f levels lie too high, and can add states of one spin at the Fermi level, so the polarisation may be far too large.", "r²SCAN puts Eu's filled 4f levels too high, which narrows the gap of a compound of divalent Eu or closes it, and its volume can be 5% too small.", "r²SCAN can choose the wrong magnetic order in a metal."], "caution": "Some of these results are doubtful; see the notes after them.", "structure": {"cell": {"a": 4.178, "c": 7.094}, "sites": [["Eu", "1a", 0, 0, 0], ["Al", "2d", "1/3", "2/3", 0.3693], ["Si", "2d", "1/3", "2/3", 0.7317]], "relaxed_in": "r²SCAN", "starting_structure": "a measured one from the Crystallography Open Database"}, "values": {"magnetic_order": "ferromagnetic", "kind_of_order_is_decided_in_this_method": false, "net_moment_μB_per_formula_unit": 6.92, "magnetisation_T": 0.75, "site_moments_μB": {"Eu": 6.76, "Si": -0.03}, "spin_polarisation_at_fermi_level_percent": 71, "list_of_orders": [{"order": "spins opposed in none of the Eu–Eu pairs at 4.18 Å and all at 7.09 Å", "energy_meV_per_magnetic_atom": -1.6}, {"order": "spins opposed in none of the Eu–Eu pairs at 4.18 Å and half at 7.09 Å", "energy_meV_per_magnetic_atom": -0.9}, {"order": "parallel spins", "energy_meV_per_magnetic_atom": 0}, {"order": "spins opposed in 2/3 of the Eu–Eu pairs at 4.18 Å and none at 7.09 Å", "energy_meV_per_magnetic_atom": 14.4}]}, "measured": ["The measured magnetic order is antiferromagnetic, in an A-type pattern, at 2 K, by magnetisation measurements, on a single crystal (Liu et al., arXiv:2508.19934, 2025).", "A real order can be non-collinear, or repeat over a longer distance than any of the few arrangements that are calculated.", "Measured: saturation moment per atom 1.4 μB (single crystal, in a saturating field, 2 K, SQUID magnetisation)."], "ground_state": {"method": "r²SCAN", "program": "dft", "energy_above_hull_meV_per_atom": 0}, "notes_on_the_results": {"notes": ["By their coarse meshes of k-points, the list's energies can be several meV off.", "Learned potentials relaxed some other structures of this formula and put them higher, and DFT didn't calculate them, so one may still be lower.", "The magnetic order is undecided, since the lowest states are too close to rank with confidence. One of them has opposed spins and no net moment, and the values are for another.", "This is the lowest state found from eight collinear starts. The list's distances and energies, per Eu, are from rougher runs with fewer k-points, on the structure relaxed from parallel spins. With the full k-points, and relaxed only where that promised a gain, the best other state lies 2.4 meV per Eu higher. The list leaves out further states, from +15.4 up."]}}